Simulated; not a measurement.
{"formula": "Sr2Ag4Zn3", "space_group": "Fmmm", "property": "electric field gradients and quadrupole couplings", "method": {"name": "r²SCAN", "program": "dft", "known_error": "In our tests on 74 crystals, 83 quadrupole couplings of various elements lay typically 10% from the measured ones, and within 25% four times in five, though small ones can be far off."}, "notes": ["The gradients are for atoms at rest. Vzz is the tensor's principal value of largest size. A coupling is the size of eQVzz/h, for the isotope's tabulated quadrupole moment Q (Stone, IAEA, INDC(NDS)-0833, 2021). A site's number counts its element's sites in the structure's order."], "caution": "Some of these results are doubtful; see the notes after them.", "values": {"sites": {"Sr": {"Vzz_1e21_V_per_m2": 2.95, "asymmetry": 0.46, "isotope": "87Sr", "quadrupole_coupling_size_MHz": 21.7, "highest_NQR_line_MHz": 3.56}, "Ag": {"Vzz_1e21_V_per_m2": 6.36, "asymmetry": 0.9}, "Zn1": {"Vzz_1e21_V_per_m2": 1.99, "asymmetry": 0.47, "Vzz_axis": "along a", "isotope": "67Zn", "quadrupole_coupling_size_MHz": 5.86, "highest_NQR_line_MHz": 1.69}, "Zn2": {"Vzz_1e21_V_per_m2": 1.54, "asymmetry": 0.13, "Vzz_axis": "at 82° to its shortest bond (to Zn)", "isotope": "67Zn", "quadrupole_coupling_size_MHz": 4.53, "highest_NQR_line_MHz": 1.35}}}, "structure": {"cell": {"a": 5.474, "b": 9.847, "c": 14.095}, "sites": [["Sr", "8i", 0, 0, 0.3604], ["Ag", "16m", 0, 0.1789, 0.1624], ["Zn", "4a", 0, 0, 0], ["Zn", "8e", 0.25, 0.25, 0]], "relaxed_in": "r²SCAN", "starting_structure": "a calculated one from the Alexandria database"}, "ground_state": {"method": "r²SCAN", "program": "dft", "energy_above_hull_meV_per_atom": 78, "magnetic_order": "none"}, "notes_on_the_results": {"notes": ["At Zn2, a coarser mesh of k-points changes the gradient by 7%.", "At Sr and Ag, a coarser mesh of k-points may change the gradient by up to a quarter, or by 0.04 × 10²¹ V/m² where it is small.", "Where the asymmetry is near 1, Vzz's sign and axis say little."]}, "run_times": {"this_property": ["r²SCAN single point with electric field gradients, 2 runs (9 atoms): 19 s (1,152 k-points) and 41 s (2,592 k-points) on 16 vCPUs (AMD EPYC)."]}}